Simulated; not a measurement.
{"formula": "K2NaScBi2", "space_group": "Ibam", "property": "band gap", "method": {"name": "HSE06, without phonons or spin–orbit coupling, but for the values that name the coupling", "program": "dft", "known_error": "In our tests on 56 compounds of Tl, Pb or Bi, HSE06 without spin–orbit coupling missed the measured gap by 0.5 eV on average, and was usually too wide."}, "notes": ["HSE06's band edges were sought on its k-mesh, at points where the ground state's bands lie at or near their edges, and where its own levels pointed to a narrower gap. So a place that symmetry doesn't fix is usually taken from those bands, and is only rough.", "The change that spin–orbit coupling makes to the gap is from HSE06 made self-consistent with it.", "In our tests on 16 gaps under 4 eV, HSE06 with the coupling was 0.2 eV narrower than measured on average, and it can be 1 eV narrower in an ionic crystal.", "Coordinates of k are in the reciprocal axes of the conventional cell."], "values": {"band_gap_eV": 1.37, "gap_type": "indirect", "valence_top_at": "near k = (0.5, 0, 0)", "conduction_bottom_at": "zone-boundary point k = (0, 1, 0)", "least_direct_gap_eV": 1.52, "least_direct_gap_at": "near k = (0.5, 0, 0)", "band_gap_with_spin_orbit_eV": 1.22, "least_direct_gap_with_spin_orbit_eV": 1.38}, "structure": {"cell": {"a": 7.284, "b": 16.304, "c": 7.218}, "sites": [["K", "8j", 0.2231, 0.1757, 0], ["Na", "4a", 0, 0, 0.25], ["Sc", "4b", 0.5, 0, 0.25], ["Bi", "8j", 0.2183, 0.3968, 0]], "relaxed_in": "r²SCAN+rVV10", "starting_structure": "a calculated one from the Alexandria database"}, "ground_state": {"method": "r²SCAN+rVV10", "program": "dft", "energy_above_hull_meV_per_atom": 0, "band_gap_eV": 1.1, "band_gap_with_spin_orbit_eV": 0.96, "magnetic_order": "none"}, "run_times": {"this_property": ["HSE06 single point with band energies, 2 runs (12 atoms): 8 s (9 k-points, bands at 2 k-points) and 41 s (32 k-points, bands at 3 k-points) on 16 vCPUs.", "HSE06+SOC single point with band energies (12 atoms, 9 k-points, bands at 2 k-points): 44 s on 16 vCPUs (AMD EPYC).", "Together these used 25 vCPU-minutes."]}}